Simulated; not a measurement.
{"formula": "Ba2SiSe4", "space_group": "P2_1/m", "property": "point defect", "of": {"defect": "P on Si's site"}, "method": {"name": "r²SCAN+rVV10 supercell at one k-point, searched from several starting structures in PBEsol, corrected for its size, and set against HSE06's band edges", "program": "VASP 6.6.1, with our DFT code for the band edges and the permittivity, and pydefect 0.10.1 for the correction", "known_error": "Twenty donors' levels were 0.15 eV from measured ones on average, but the seven deeper than 0.1 eV were 0.4 off and the worst 1.4; formation energies were 0.5 eV off for Schottky and Frenkel pairs, nearly all in halides, and a like calculation of neutral oxygen vacancies was 0.8 eV off."}, "notes": ["Charges from +1 to −3 were calculated, in a supercell of 56 atoms whose images lie 11.8 Å apart. There, at one mean-value k-point, away from Γ, VASP relaxed 19 defect structures with PBEsol, and then, with r²SCAN+rVV10, the best at each charge that the defect held. A relaxation stops, often at its first step in the second functional, once it is predicted to gain under 4 meV more in the first or 8 meV in the second, and that gain is counted. One that runs out of steps may have up to 50 meV left. The size correction (after Kumagai and Oba) uses a static permittivity of 10.3 to 18.2 by axis.", "The remaining notes are on the crystal's structure and ground state.", "The gap in r²SCAN+rVV10 is typically 20 to 30% too narrow, by our tests."], "caution": "Some of these results are doubtful; see the notes after them.", "structure": {"cell": {"a": 6.878, "b": 7.03, "c": 9.194, "beta": 109.24}, "sites": [["Ba", "2e", 0.2088, 0.25, 0.0415], ["Ba", "2e", 0.2956, 0.25, 0.5813], ["Si", "2e", 0.8007, 0.25, 0.2148], ["Se", "2e", 0.589, 0.25, 0.3595], ["Se", "2e", 0.6444, 0.25, 0.9534], ["Se", "4f", 0.0112, 0.5052, 0.277]], "relaxed_in": "r²SCAN+rVV10", "starting_structure": "a calculated one from the Materials Project"}, "values": {"host_band_gap_eV": 3.25, "stable_charges": [1, -1], "further_charges_may_be_stable": true, "transition_levels": [{"charges": "+1/-1", "above_valence_band_eV": 1.76, "below_conduction_band_eV": 1.49}], "formation_energy_with_fermi_level_at_valence_band_top_eV": {"+1": -0.74, "0": 1.04, "-1": 2.79}, "formation_energy_with_fermi_level_in_mid_gap_eV": 0.89, "growth_for_these_energies": {"favours_the_defect": "most", "chemical_potentials_from_elements_at_0_K_eV": {"P": 0.0, "Si": -1.16}, "in_equilibrium_with": ["solid BaSe from the Materials Project", "solid Ba₂P₂Se₆ from the Materials Project"]}, "capture_of_a_carrier": {"charge_before": -1, "captures": "hole", "zero_phonon_line_eV": 1.74, "relaxation_energy_eV": 0.72, "mean_phonon_energy_meV": 20, "huang_rhys_factor": 36.3, "classical_barrier_to_nonradiative_capture_eV": 0.36, "emission_peak_if_radiative_eV": 1.02, "emission_width_at_300_K_eV": 0.47}}, "ground_state": {"method": "r²SCAN+rVV10", "program": "our DFT code", "energy_above_hull_meV_per_atom": 0, "magnetic_order": "none"}, "notes_on_the_results": {"notes": ["Aligned by the mean electrostatic potential, HSE06's valence-band top lies 0.31 eV below r²SCAN+rVV10's, and its conduction-band bottom 0.18 eV above r²SCAN+rVV10's, whose gap is 2.76 eV with the supercell's settings. Unless it is said below, a deep level stays put while those edges move, so its depth changes by that edge's shift.", "The level (+1/−1) takes more than one electron at once, but there the charge 0 lies 0.02 eV higher, so near that a negative U isn't shown.", "At a charge of +1, it has 4 Se at 2.20 Å, where Si had 4 Se at 2.26 to 2.29 Å. At a charge of −1, it has 4 Se at 2.27 to 2.67 Å, where Si had 4 Se at 2.26 to 2.29 Å, and lies 0.3 Å off the site. At a charge of −3, it has 2 Se at 2.29 Å, where Si had 4 Se at 2.26 to 2.29 Å (of which 2 Se are now 3.10 to 3.77 Å away), and lies 1.1 Å off the site, and 2 Se atoms have moved 0.9 to 1.0 Å away from the defect's site.", "At a charge of −1 the defect can capture a hole from the valence-band top, which frees 1.74 eV. The atoms then move, by 8.0 amu^½ Å in mass-weighted distance, and give 0.72 eV to phonons, so the emission peaks at 1.02 eV. Of that relaxation, 0.19 eV is the correction for the cell's size, mostly for the ions' polarisation beyond it. The motion and its forces are only those within the cell. By the forces that set off that motion, the phonons' mean energy is 20 meV, and so the Huang–Rhys factor is 36. That makes the band 0.28 eV wide at half its height in the cold, and 0.47 eV at 300 K. The two states' parabolas cross 0.36 eV up, which is the classical barrier to capture without light. Any error in HSE06's gap passes into these energies. This capture is at the level (0/−1), 1.74 eV above the valence-band top and 1.51 eV below the conduction-band bottom. That isn't among the levels above, since the state at a charge of 0 misses being stable by 0.02 eV where it comes nearest. In that state, with one unpaired electron and 76% of the atoms' spin on two Se and one P, it has 4 Se at 2.25 to 2.41 Å, where Si had 4 Se at 2.26 to 2.29 Å. Stiff modes rule the phonons' mean energy, so the Huang–Rhys factor is a lower bound. The hole is taken from its band's edge, though by this method it first traps itself in this crystal, by 0.23 eV, which would lower the zero-phonon line by as much. In our tests in GaN, this method's emission peaks were 0.15 to 0.9 eV too low.", "At a charge of −3, but for the move of the conduction-band bottom to HSE06's, electrons are bound hardly more deeply than in the perfect crystal, if at all, and may lie on the host. So that charge isn't counted. Whether a charge more negative than −1 is stable isn't known, since that turns on an energy that this method can't give.", "These numbers aren't settled, and are only for information. With the Fermi level at the valence-band top, the formation energy came out at 5.71 eV at a charge of −2 and 8.07 eV at −3. Counted from the valence-band top, the runs put the level (−1/−3) at 2.64 eV.", "With the Fermi level less than 0.74 eV above the valence-band top, or less than 0.46 eV below the conduction-band bottom, its energy is below zero, so it would form until it had pushed the Fermi level back.", "Only the nearest neighbours are listed, so longer bonds may be left out. HSE06 often makes so wide a gap too narrow, by a few tenths of an eV or, in the widest, by over 2 eV, so levels may lie further from one edge or both than is given, and one just inside the true gap may be missed. The edges' error also passes into the formation energies of charged states, and of those with a shallow or localised carrier.", "The remaining notes are on the crystal's structure and ground state.", "Learned potentials relaxed some other structures of this formula and put them higher, and DFT didn't calculate them, so one may still be lower."]}, "run_times": {"this_property": ["Our DFT code, r²SCAN single point, 2 runs (14 atoms): 5 s (24 k-points) and 21 s (96 k-points) on 4 vCPUs.", "Our DFT code, r²SCAN single point with band energies, 4 runs (14 atoms): from 14 s (24 k-points, bands at 11 k-points) to 31 s (24 k-points, bands at 75 k-points) on 4 vCPUs, summing to 90 s.", "Our DFT code, HSE06 single point with band energies (14 atoms, 24 k-points, bands at 1 k-point): 2.8 min on 16 vCPUs (AMD EPYC).", "Our DFT code, r²SCAN DFPT Γ-point phonons, permittivity and Born charges with their ground state (14 atoms, 36 k-points, 96-point k-mesh for the density and further k-points of its own for the field's response): 2.9 min on 16 vCPUs (AMD EPYC).", "pydefect, finite-size charge corrections, 21 runs: 2 to 3 s each on 4 vCPUs (AMD EPYC), summing to 48 s.", "Its runs, timed or not, include those on the perfect crystal, and any on an element, but not those behind its hull of competing phases."]}}